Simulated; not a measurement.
{"formula": "CsRbGeBr4", "space_group": "I4mm", "property": "spin–orbit splittings at the band edges", "method": {"name": "r²SCAN with spin–orbit coupling", "program": "dft", "known_error": "In our tests on 11 semiconductors with no atom heavier than tellurium, r²SCAN's split-off energies were typically 5% under the measured ones (in Carrier and Wei, arXiv:cond-mat/0403409), while its gaps are usually too narrow, and its spin splittings have had only one test against measurement (Sakano et al., arXiv:1205.3005)."}, "notes": ["The bands, and so the gap, were made self-consistent with spin–orbit coupling, with no atom moved.", "Coordinates of k are in the reciprocal axes of the conventional cell.", "The remaining notes are on the crystal's structure and ground state.", "The gap of a halide in r²SCAN+rVV10 is typically 25 to 35% too narrow, by our tests."], "values": {"r²SCAN_gap_without_the_coupling_eV": 1.28, "r²SCAN_gap_with_the_coupling_eV": 1.22, "valence_top_at": "zone-boundary point k = (0.5, 0.5, 0)", "conduction_bottom_at": "zone-boundary point k = (0.5, 0.5, 0)", "valence_spin_splitting_meV": 0, "valence_spin_splitting_coefficient_α_eV_Å": 0.13, "conduction_spin_splitting_meV": 0, "conduction_spin_splitting_coefficient_α_eV_Å": 0.13}, "structure": {"cell": {"a": 5.434, "c": 17.463}, "sites": [["Cs", "2a", 0, 0, 0], ["Rb", "2a", 0, 0, 0.2811], ["Ge", "2a", 0, 0, 0.6434], ["Br", "2a", 0, 0, 0.4769], ["Br", "2a", 0, 0, 0.7992], ["Br", "4b", 0, 0.5, 0.145]], "relaxed_in": "r²SCAN+rVV10", "starting_structure": "a calculated one from the Alexandria database"}, "ground_state": {"method": "r²SCAN+rVV10", "program": "dft", "energy_above_hull_meV_per_atom": 25, "magnetic_order": "none"}, "notes_on_the_results": {"notes": ["Without the coupling, neither edge is a threefold level that lies clear of the other bands, so no split-off energy is given.", "Spins at the valence edge: the band's two branches lie within 1 meV of each other. Near the zone-boundary point k = (0.5, 0.5, 0) they part by 2αk, with a linear coefficient α of 0.13 eV Å along [1 1 0], 0.11 along [1 −1 0], and next to nothing at right angles to both. The spins circle round the point at right angles to k, in Rashba's pattern. Their component along any one axis makes up at most 60% of their squared length, with each direction of k weighted by its splitting squared. The points that are equivalent to it, or nearly, have other axes, and over them all the share is 50%. Rashba's pattern makes up 99% of the spins' squared length, with the same weights.", "Spins at the conduction edge: the band's two branches lie within 1 meV of each other. Near the zone-boundary point k = (0.5, 0.5, 0) they part by 2αk, with a linear coefficient α of 0.13 eV Å along [1 1 0], 0.08 along [1 −1 0], and next to nothing at right angles to both. The spins turn the opposite way to k as k goes round the point, in Dresselhaus's pattern. Their component along any one axis makes up at most 74% of their squared length, with each direction of k weighted by its splitting squared. The points that are equivalent to it, or nearly, have other axes, and over them all the share is 50%. Rashba's pattern makes up 6% of the spins' squared length, with the same weights."]}, "run_times": {"this_property": ["r²SCAN single point, 2 runs (7 atoms): 9 s (147 k-points) and 10 s (36 k-points) on 4 vCPUs (Intel Xeon).", "r²SCAN single point with band energies, 6 runs (7 atoms, 36 k-points): from 10 s to 17 s (both of those: bands at 7 k-points) on 4 vCPUs (Intel Xeon), summing to 76 s.", "r²SCAN+SOC single point with band energies (7 atoms, 36 k-points, with a search for the band edges over many further k-points): 24 s on 16 vCPUs (AMD EPYC).", "Together these used 13 vCPU-minutes."]}}